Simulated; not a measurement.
{"formula": "Ga2TeSe2", "space_group": "Cc", "property": "large polarons", "method": {"name": "r²SCAN+rVV10, by Fröhlich's model and Feynman's solution of it, from the band masses, the Born charges and the vibrations at Γ, with the response to a field in r²SCAN", "program": "dft", "known_error": "In our tests on six simple semiconductors and halides, the electrons' coupling lay within 20% of the value that follows from measurements in five (listed by Devreese, arXiv:cond-mat/0004497) and was half of it in CuCl (whose measured phonon we took from memory), and holes, edges of d or f bands and compounds of Pb, Bi or Po weren't tested."}, "notes": ["Spin–orbit coupling is left out. Where an edge is made of the levels of Te or Se, other than s levels, it can change that carrier's mass severalfold, and the other values change with the mass.", "Masses are in electron masses, at the polar phonons' energy from each band edge, and α is the Fröhlich coupling. The model leaves out short-range forces, which can trap a carrier whatever its α.", "The remaining notes are on the crystal's structure and ground state.", "The gap in r²SCAN+rVV10 is typically 20 to 30% too narrow, by our tests."], "caution": "The crystal's structure or ground state is in some doubt; see the notes after the results.", "structure": {"cell": {"a": 11.899, "b": 7.017, "c": 7.638, "beta": 120.88}, "sites": [["Ga", "4a", 0, 0.0547, 0], ["Ga", "4a", 0.1673, 0.3934, 0.5057], ["Te", "4a", 0.0171, 0.4164, 0.1082], ["Se", "4a", 0.2065, 0.0895, 0.6528], ["Se", "4a", 0.3642, 0.4118, 0.1246]], "relaxed_in": "r²SCAN+rVV10", "starting_structure": "a calculated one from the Open Quantum Materials Database"}, "values": {"electron_frohlich_coupling": 0.582, "electron_polaron_binding_meV": 13, "electron_polaron_mass_m_e": 0.32, "hole_frohlich_coupling": 0.978, "hole_polaron_binding_meV": 23, "hole_polaron_mass_m_e": 0.87, "mean_longitudinal_polar_phonon_meV": 22}, "ground_state": {"method": "r²SCAN+rVV10", "program": "dft", "energy_above_hull_meV_per_atom": 26, "magnetic_order": "none"}, "notes_on_the_results": {"notes": ["ε∞ is 7.40 and ε₀ is 10.9, and 1/ε∞ − 1/ε₀, as a mean over directions, is 0.0428. The longitudinal polar modes that screen most lie between 8 and 36 meV. One mean stands for them only roughly.", "Electrons, at Γ: the conductivity mass is 0.29, and α uses ⟨√m⟩² = 0.27, over 2 bands. Summed over the polar modes, α is 0.58, and with a mean phonon of 22 meV the length √(ħ/2mω) is 25.1 Å. The polaron is bound by 12.9 meV, and its mass is 0.32. By direction and band, the masses run from about 0.18 to 1.2 or more, so one mass stands for them only roughly.", "Holes, at Γ: the conductivity mass is 0.64, and α uses ⟨√m⟩² = 0.90. Summed over the polar modes, α is 0.98, and with a mean phonon of 23 meV the length √(ħ/2mω) is 13.5 Å. The polaron is bound by 22.9 meV, and its mass is 0.87. With the band's anisotropy, the coupling adds to the polaron's mass, to first order, as α = 1.66 would in a round band. By direction and band, the masses run from about 0.18 to 5.4 or more, so one mass stands for them only roughly.", "Each band within 0.12 eV of an edge is calculated out to 0.4 Å⁻¹ from it, and interpolated smoothly between the calculated directions. The conductivity mass is from the carriers' mean squared speed in those bands, by Boltzmann's weights. Their kT is set to two fifths of the phonons' energy, so that a parabolic band's current would be carried at that energy.", "For the coupling and the range of masses, a band is taken as a parabola in each direction, which understates α and the polaron's mass where it flattens further out. Where it doesn't reach the phonons' energy, the parabola is fitted where it comes nearest to that, and is rough. In the coupling, a split-off band counts by its Boltzmann factor at 300 K, or is left out if it's over 0.04 eV away and flat in some direction. A polaron's mass is the conductivity mass times the factor that Feynman's whole solution gives for the ellipsoid that best fits its band.", "The remaining notes are on the crystal's structure and ground state.", "The crystal lies 26 meV per atom above another structure of this formula, one from the Materials Project in space group I4_1md."]}, "run_times": {"this_property": ["r²SCAN+rVV10 finite-difference Γ-point phonons with their ground state (10 atoms, 60 k-points): 2.9 min on 16 vCPUs (Intel Xeon).", "r²SCAN DFPT permittivity and Born charges with their ground state (10 atoms, 60 k-points, further k-points of its own for the field's response): 44 s on 16 vCPUs (AMD EPYC).", "r²SCAN+rVV10 single point with band energies (10 atoms, 36 k-points, bands at 105 k-points): 19 s on 16 vCPUs (Intel Xeon).", "r²SCAN+rVV10 single point with band energies, 2 runs (10 atoms, 36 k-points, bands at 15 k-points): 8 s each on 4 vCPUs (AMD EPYC).", "Together these used 64 vCPU-minutes."]}}